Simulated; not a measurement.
{"formula": "Sr2ZnH6", "space_group": "P-3m1", "property": "relaxed structure and formation energy", "method": {"name": "r²SCAN", "program": "dft", "known_error": "On compounds other than oxides and halides in our tests, it missed measured formation enthalpies by 0.06 eV per atom and volumes by 1.6% on average. Its competing phases and elements may have used any of our builds. Put on one zero, their energies agreed within 0.13 meV per atom in nine of ten, but about one magnetic run in fifty ended in another state."}, "notes": ["A learned potential took the relaxation's first steps, and DFT finished it. No distortion of lower symmetry was looked for, except any that an order of spins or orbitals brings, so the crystal may be unstable against one.", "The hull is built from a list of measured and predicted phases of these elements, in the same method. Most of those were relaxed by a learned potential and then loosely by DFT, which in a few left the potential's cell as it was.", "The formation energy leaves out zero-point energy, which matters with so much hydrogen.", "The formation energy is relative to fcc Sr (ferromagnetic in r²SCAN, unlike the real metal; the moments lower that metal by about 8 meV per Sr atom), hcp Zn and H₂ molecules.", "Our list of phases has no other structure of this formula, so none was compared.", "The gap in r²SCAN is typically 20 to 30% too narrow, by our tests."], "values": {"formation_energy_eV_per_atom": -0.438, "energy_above_hull_meV_per_atom": 60, "cohesive_energy_eV_per_atom": 2.56, "band_gap_eV": 1.52, "gap_is_direct": false, "least_direct_gap_eV": 2.01, "density_g_per_cm3": 3.99, "volume_Å3_per_atom": 11.4, "magnetic_order": "none", "dimensions_of_bonding": 3, "is_polar": false, "nearest_neighbours_Å": {"Zn–H": 1.83, "Sr–H": 2.56}, "neighbours": {"Sr": "12 H (3 at 2.56, 6 at 2.64 and 3 at 2.65 Å) [SrH₁₂ anticuboctahedron]", "Zn": "6 H at 1.83 Å [ZnH₆ octahedron, angles 86 to 94°]", "H": "1 Zn at 1.83 Å and 4 Sr (1 at 2.56, 2 at 2.64 and 1 at 2.65 Å)"}, "shortest_distances_of_other_pairs_Å": {"Sr–Zn": 3.24, "Sr–Sr": 3.68}, "lowest_mixture_of_other_formulas": [{"formula": "SrZnH4", "space_group": "Pnma", "share_of_atoms": 0.667, "formation_energy_eV_per_atom": -0.417, "structure_is_by_analogy": true}, {"formula": "SrH2", "space_group": "Pnma", "share_of_atoms": 0.333, "formation_energy_eV_per_atom": -0.661, "structure_is_from": "the Materials Project"}], "energy_above_that_mixture_meV_per_atom": 60}, "structure": {"cell": {"a": 5.273, "c": 4.261}, "sites": [["Sr", "2d", "1/3", "2/3", 0.2571], ["Zn", "1a", 0, 0, 0], ["H", "6i", 0.1692, 0.8308, 0.7687]], "relaxed_in": "r²SCAN", "before_relaxation": {"source": "a calculated one from the Alexandria database", "space_group": "P-3m1", "cell": {"a": 5.278, "c": 4.252}, "sites": [["Sr", "2d", "1/3", "2/3", 0.2564], ["Zn", "1a", 0, 0, 0], ["H", "6i", 0.1704, 0.8296, 0.7664]]}}, "notes_on_the_results": {"notes": ["Through its 12 H, Sr shares faces with 8 Sr and 3 Zn, and corners with 6 Sr and 3 Zn. Through its 6 H, Zn shares faces with 6 Sr, and corners with 6 Sr.", "The relaxed crystal is itself among the listed phases, one built by analogy.", "No moments survive from a start with parallel spins.", "The band gap is indirect, from M to Γ. The least direct gap lies at Γ."]}, "run_times": {"relaxation_and_ground_state": ["The learned potential PET-MAD, first guess at the structure, which DFT may not use (9 atoms): 15 s on 4 vCPUs (AMD EPYC).", "r²SCAN single point, 2 runs (9 atoms): 9 s (432 k-points) and 10 s (150 k-points, spin-polarised) on 4 vCPUs (Intel Xeon).", "r²SCAN relaxation (9 atoms, 150 k-points, 6 steps): 12 s on 4 vCPUs (Intel Xeon).", "r²SCAN single point with band energies, 2 runs (9 atoms, 150 k-points): 6 s (bands at 9 k-points) and 10 s (bands at 69 k-points) on 4 vCPUs (Intel Xeon).", "Together these used 4.1 vCPU-minutes."]}}